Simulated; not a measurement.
{"property": "capture of carriers at a defect's level", "host": "α-quartz SiO₂", "formula": "SiO2", "space_group": "P3_221", "defect": "C on a site of O next to C on a site of O", "symbol": "C_O–C_O", "level": "(0/-1)", "series": ["Capture at the levels of C_O–C_O in α-quartz SiO₂", "Capture at the (0/-1) level of C_O in α-quartz SiO₂, alone and with a neighbouring defect"], "method": "Every value is calculated by DFT, and not measured, in our plane-wave PAW DFT code. Each is under its method's name: the screened hybrid HSE06; DD-r²SCAN, which is r²SCAN with a share of 1/ε∞ = 0.417 of unscreened exact exchange; the middle-range hybrid HISS; or plain r²SCAN, whose gap is too narrow. The cell has 144 sites, on r²SCAN's lattice, with one mean-value k-point and smooth cutoffs centred on 510 eV (HSE06 and HISS) and 540 eV (DD-r²SCAN and r²SCAN). Each charge's start came from a search of many sites, shapes and spins in r²SCAN and HSE06, on an earlier build. HSE06 relaxed those starts. To find two states that a downhill path joins, one charge's structure is then given the other charge and relaxed. Each method relaxed both states at those spins, and followed each along the line through the minima, with closed shells kept unpolarised. Lower electronic states were searched for at both minima's structures, and not at the other points. The points take a looser SCF tolerance than the default, which moved a test's energy by under 0.2 meV. Where the carrier leaves its orbital on the defect, the difference of the two curves is extended as a straight line. Levels have Kumagai and Oba's correction (Phys. Rev. B 89, 195205), and count from that method's own band edges. The ions beyond the cell are added, as a second vibration that a point charge displaces, to the relaxation energies, Huang–Rhys factors, light, barriers and cross-sections. Cross-sections follow Alkauskas, Yan and Van de Walle (Phys. Rev. B 90, 075202), on each method's anharmonic curves. All take HSE06's electron–phonon coupling with the bands within 26 meV of the edge, uncorrected for the cell's charge, and a point charge's Sommerfeld factor at HSE06's harmonic mean mass. That analysis is by our own code. There is no spin–orbit coupling, dispersion term, vibrational entropy or narrowing of the gap by vibrations.", "lab_check": {"result": "This kind missed most of the marks that were set before it was compared with measurements. Only its levels passed. The figures are HSE06's, mostly for Si, Ge and GaN, and no gate oxide or silicon nitride was checked.", "levels": "Passed in HSE06 and DD-r²SCAN, and missed in the other two. 55 of 57 were found, and missed by 0.13 eV on average (10% of the gap), and by up to 0.67. DD-r²SCAN's missed by 0.13, HISS's by 0.18 and r²SCAN's by 0.28. Differences within a host missed by 0.14 eV, which is 90% of their mean size, though those over 0.2 eV had the right sign in 93% of pairs. The only three in oxides (Ga₂O₃ and ZnO) were all about 0.4 eV too shallow (34 to 71% of their depth). HSE06's gaps of GaN and AlN are 8% too narrow, and the other hybrids' 5 to 16% too wide. Oxides' gaps may be further off.", "relaxation_energies": "Missed. 20 were too large by 0.17 eV on average (53% of the measured mean), as an offset and not a factor, and the other hybrids' were larger still. In GaN about 0.07 eV of that comes from how the measured ones are defined. Changes within a host were good to 28%, and those over 0.1 eV had the right sign in 96% of pairs. Ten phonon energies were 37% too low, largely as they leave out the ions beyond the cell.", "light": "Missed. All 16 energies were too low, by 0.45 eV on average (17%; DD-r²SCAN's missed by 12% and HISS's by 11%) and by up to 1.3 in ZnO, though changes over 0.2 eV within a host all had the right sign. Ten widths in GaN were within 11% on average, but their order was unreliable.", "cross_sections": "Missed badly. 30 of 44 got a value. The 16 that release under three times their relaxation energy were off by a median factor of 10, and by up to 10⁵. The other 14 were off by a median factor of about 6,000, and by up to 10¹⁰ or more, nearly all too low, as were all 7 at attractive centres.", "barriers": "Missed. The cross-sections' own had a value for only 11, which missed by 0.02 eV on average, or as much as their size. Of the 16 classical barriers on the curves, 8 were under 0.1 eV, and the rest were 0.12 to 2.3 eV. So a high barrier or a small cross-section here doesn't show that the real capture is slow."}, "known_error": "A random sample, of 69 levels of 25 defects, was repeated in HSE06 in a cell about twice as large, at one k-point. In gaps over 2 eV the levels moved by 0.3% of the gap on average, the relaxation energies by 1.5% of their mean and the barriers by 5% of theirs. In narrower gaps those were 1.3%, 7% and 27%, the last mostly in a few cases. Cross-sections typically moved under twofold, but at worst by over 10⁵ (in Ge). By the later, fuller set of those repeats, about one in nine distances between the minima, and one in seven Huang–Rhys factors, moved by 10% or more. Searching 26 crossings in all coordinates changed their barriers by about 20% of their mean, and lowered 5 by over 0.1 eV. In a small cell, VASP's HSE06 repeated 172 sums of the two relaxation energies to 0.3% of their mean in the wider gaps, and to 0.5% in the narrower. In one more it ended in another electronic state, and was 55% higher. A barrier that rests on an extended curve is rough. Searching 61 defects again, with three times the random moves, found a lower state at 7 of their 183 stable charges (4%).", "definitions": "Q is the mass-weighted distance along the straight line from the higher charge's minimum (x = 0) to the lower's (x = 1). A charge's relaxation energy is its energy at the other's structure above its own minimum. Its phonon energy is from the cell's curvature along Q about that minimum, and its Huang–Rhys factor counts the phonons in its relaxation. A barrier on the curves is the least classical energy at which the two states meet, with the carrier at its band's edge. Tunnelling or a crossing off the line can make a real activation energy far lower, and a repulsive centre's field adds to it. Marcus's is (released − λ)²/4λ, for the mean relaxation energy λ, where the two are within twofold. A capture is inverted if it releases more than the final charge's relaxation energy. Light's energies are vertical ones, between the level and that band's edge. They're given where they lie in the gap and both charges keep the carrier on the defect, and don't show that it glows. A width is at half height, for a Gaussian. It takes one vibration along the line for all those in the cell, and so is narrower than they would give wherever soft and stiff ones both take part. A cross-section is for direct capture by many phonons alone, into one final structure, and is the coefficient over √(3kT/m), with the density-of-states mass. It leaves out capture through excited or hydrogen-like states, other vibrations, Auger capture and light, so a real one can be far larger. The carrier is taken to be in its band, though many oxides trap holes by themselves. A host's atom between the sites, with an empty site beside it, has sometimes just swung aside by about 1 Å, with its bonds whole. A small v is a vacancy.", "notes_with_values_in_HSE06_unless_they_name_another_method": ["Some of these results are doubtful; see the notes after them."], "band_gap_eV": {"HSE06": 7.82, "DD-r²SCAN": 10.58, "HISS": 8.97, "r²SCAN": 6.61}, "level_above_valence_band_eV": {"HSE06": 5.92, "DD-r²SCAN": 7.59, "HISS": 6.64, "r²SCAN": 5.0}, "distance_between_the_minima_u½Å": {"HSE06": 1.46, "DD-r²SCAN": 1.49, "HISS": 1.49, "r²SCAN": 1.45}, "longest_move_of_an_atom_Å": {"HSE06": 0.09, "DD-r²SCAN": 0.09, "HISS": 0.09, "r²SCAN": 0.09}, "part_of_each_relaxation_energy_from_ions_beyond_the_cell_eV": 0.33, "states": [{"charge": 0, "net_spin_μB": 0, "structure_in_HSE06": "One C lies between the sites, with 1 C at 1.38 Å and 2 Si at 1.88 to 1.89 Å. One C lies 0.70 Å from a 2-fold site of O, with 1 C at 1.38 Å and 2 Si at 1.86 to 1.90 Å. A 2-fold site of O is empty, 1.35 Å from the C and 2.71 Å from the C. Those two atoms are 1.38 Å apart.", "relaxation_energy_eV": {"HSE06": 1.2, "DD-r²SCAN": 1.28, "HISS": 1.26, "r²SCAN": 1.17}, "phonon_energy_meV": {"HSE06": 59, "DD-r²SCAN": 60, "HISS": 60, "r²SCAN": 58}, "Huang_Rhys_factor": {"HSE06": 17.0, "DD-r²SCAN": 18.0, "HISS": 18.0, "r²SCAN": 17.0}}, {"charge": -1, "net_spin_μB": 1, "structure_in_HSE06": "One C lies between the sites, with 1 C at 1.49 Å and 2 Si at 1.80 to 1.82 Å. One C lies 0.65 Å from a 2-fold site of O, with 1 C at 1.49 Å and 2 Si at 1.80 to 1.81 Å. A 2-fold site of O is empty, 1.29 Å from the C and 2.75 Å from the C. Those two atoms are 1.49 Å apart.", "relaxation_energy_eV": {"HSE06": 1.2, "DD-r²SCAN": 1.27, "HISS": 1.26, "r²SCAN": 1.17}, "phonon_energy_meV": {"HSE06": 59, "DD-r²SCAN": 60, "HISS": 59, "r²SCAN": 58}, "Huang_Rhys_factor": {"HSE06": 17.0, "DD-r²SCAN": 18.0, "HISS": 18.0, "r²SCAN": 17.0}}], "electron_capture": {"reaction": "C_O–C_O(0) + e⁻ → C_O–C_O(-1)", "centre": "neutral", "energy_released_eV": {"HSE06": 1.9, "DD-r²SCAN": 2.99, "HISS": 2.34, "r²SCAN": 1.6}, "barrier_on_the_curves_eV": {"r²SCAN": 0.04}, "Marcus's_barrier_eV": {"HSE06": 0.1, "DD-r²SCAN": 0.58, "HISS": 0.23, "r²SCAN": 0.04}, "emitted_light_eV": {"HSE06": 0.7, "DD-r²SCAN": 1.71, "HISS": 1.08, "r²SCAN": 0.43}, "its_width_at_0_K_eV": {"DD-r²SCAN": 0.73, "HISS": 0.73}, "absorbed_light_that_frees_the_carrier_eV": {"HSE06": 3.1, "DD-r²SCAN": 4.26, "HISS": 3.6, "r²SCAN": 2.77}, "direct_multiphonon_cross_section_at_300_K_cm²": {"HSE06": 2.3e-17, "DD-r²SCAN": 1.1e-20, "HISS": 2.5e-18, "r²SCAN": 7.3e-17}, "its_range_among_the_hybrids_in_decades": 3.3, "in_HSE06": {"coupling_eV_per_u½Å": 0.0073, "coupling_taken_at": "C_O–C_O(-1)", "Sommerfeld_factor_at_300_K": 1.0, "coefficient_at_300_K_cm³_per_s": 3.8e-10, "cross_section_cm²": {"150 K": 2.7e-17, "450 K": 2.4e-17}, "its_activation_energy_near_300_K_eV": 0.0}}, "hole_capture": {"reaction": "C_O–C_O(-1) + h⁺ → C_O–C_O(0)", "centre": "attractive", "energy_released_eV": {"HSE06": 5.92, "DD-r²SCAN": 7.59, "HISS": 6.64, "r²SCAN": 5.0}, "barrier_on_the_curves_eV": {"HSE06": "over 2.5", "DD-r²SCAN": "over 2.5", "HISS": "over 2.5", "r²SCAN": "over 2.5"}, "Marcus's_barrier_eV": {"HSE06": "over 2.5", "DD-r²SCAN": "over 2.5", "HISS": "over 2.5", "r²SCAN": "over 2.5"}, "emitted_light_eV": {"HSE06": 4.72, "DD-r²SCAN": 6.32, "HISS": 5.38, "r²SCAN": 3.84}, "its_width_at_0_K_eV": {"HSE06": 0.71, "DD-r²SCAN": 0.73, "HISS": 0.73, "r²SCAN": 0.7}, "absorbed_light_that_frees_the_carrier_eV": {"HSE06": 7.12, "DD-r²SCAN": 8.87, "HISS": 7.9, "r²SCAN": 6.18}, "doubts_on_the_cross_section": "In HSE06 the capture releases over three times its relaxation energy, where one vibration gives far too little, and other routes usually take over. An attractive centre often captures much faster through its hydrogen-like states.", "direct_multiphonon_cross_section_at_300_K_cm²": {"HSE06": "under 1e-24", "DD-r²SCAN": "under 1e-24", "HISS": "under 1e-24", "r²SCAN": "under 1e-24"}, "in_HSE06": {"coupling_eV_per_u½Å": 0.012, "coupling_taken_at": "C_O–C_O(0)", "Sommerfeld_factor_at_300_K": 63.0}}, "agreement_between_methods": {"the_level_lies": {"in the gap's upper half": "HSE06, DD-r²SCAN, HISS and r²SCAN"}, "the_lower_barrier_on_the_curves_is": {"the electron's": "HSE06, DD-r²SCAN, HISS and r²SCAN"}, "the_electron's_capture_is": {"inverted": "HSE06, DD-r²SCAN, HISS and r²SCAN"}, "the_hole's_capture_is": {"inverted": "HSE06, DD-r²SCAN, HISS and r²SCAN"}, "range_of_λ_among_the_hybrids_as_percent_of_its_mean": 6}, "atoms_in_HSE06": {"orbital_that_takes_the_carrier": "By Löwdin's projections at x = 0.5 and one k-point, which can make like atoms differ, it has 37% on C2 (mostly p) and 37% on C1 (mostly p), and 0% on the half of the atoms that is furthest from the defect.", "bonds_and_near_distances_that_change_most_Å_from_0_to_-1": ["C1–C2 1.378 → 1.485", "Si4–C2 1.899 → 1.811", "Si1–C1 1.879 → 1.801", "Si2–C1 1.892 → 1.819", "Si3–C2 1.860 → 1.800", "Si4–O1 1.623 → 1.650"], "columns": "atom | place at x = 0, in Å from the defect's middle | move to x = 1, in Å | moments at x = 0 and 1, in μB | Bader charges likewise", "nearest_atoms": ["C1 | -0.01 -0.05 -0.11 | 0.05 0.06 0.00 | 0.00 0.30 | -1.42 -1.77", "C2 | -1.15 -0.48 0.54 | -0.05 0.03 0.03 | 0.00 0.31 | -1.44 -1.79", "Si1 | -0.14 1.10 -1.59 | 0.02 -0.01 0.05 | 0.00 0.07 | 3.23 3.21", "Si2 | 1.48 -1.09 0.42 | -0.05 0.04 -0.04 | 0.00 0.05 | 3.21 3.21", "Si3 | -0.62 -1.29 2.13 | -0.03 0.06 -0.04 | 0.00 0.06 | 3.23 3.22", "Si4 | -2.99 -0.64 0.10 | 0.05 -0.02 0.02 | 0.00 0.08 | 3.23 3.21", "O1 | -3.04 -1.90 -0.92 | -0.09 -0.01 -0.03 | 0.00 0.02 | -1.67 -1.68", "O2 | -0.59 -0.14 3.27 | 0.04 -0.03 0.07 | 0.00 0.01 | -1.67 -1.68"]}, "curves_in_HSE06": {"columns": "x | Q in u½Å | the cell's energy in eV above its own minimum, of C_O–C_O(0) | of C_O–C_O(-1). Brackets mark a point that the curve leaves out, as one charge's electrons are changing their state there or before it, and a dash one that wasn't obtained.", "points": ["-1.68 | -2.46 | 2.612 | –", "-1.24 | -1.82 | 1.408 | (3.855)", "-0.82 | -1.20 | 0.605 | 2.846", "-0.40 | -0.59 | 0.142 | 1.695", "0.00 | 0.00 | 0.000 | 0.867", "0.25 | 0.37 | 0.055 | 0.489", "0.50 | 0.73 | 0.217 | 0.218", "0.75 | 1.10 | 0.488 | 0.055", "1.00 | 1.46 | 0.865 | 0.000", "1.40 | 2.05 | 1.694 | 0.141", "1.82 | 2.67 | 2.868 | 0.603", "2.25 | 3.30 | 4.370 | 1.403", "2.70 | 3.95 | 6.270 | 2.603"]}, "host_crystal": {"primitive_cell_Å": ["4.9192 0.0000 0.0000", "-2.4596 4.2602 0.0000", "0.0000 0.0000 5.4160"], "supercell_matrix": [[-2, 1, 0], [-2, -3, 0], [2, 1, 2]], "nearest_image_Å": 13, "means_over_directions_in_r²SCAN": {"optical_permittivity": 2.4, "static_permittivity": 4.5, "mean_longitudinal_optical_phonon_meV": 124}, "masses_of_one_band_and_valley_in_HSE06": {"electron": {"density_of_states": 0.49, "harmonic_mean": 0.49}, "hole": {"density_of_states": 4.2, "harmonic_mean": 3.0}}}, "notes_on_the_results": {"notes_with_values_in_HSE06_unless_they_name_another_method": ["In C_O–C_O(0), C has left its site.", "In C_O–C_O(-1), C has left its site.", "A level that involves a strongly relaxed state can depend on the cell. "]}, "run_times": ["HSE06 relaxation and search for lower electronic states in our DFT code, 3 runs (144 atoms): 16 to 21 s each on one H100.", "HSE06 in our DFT code: both charges' relaxations, the points of both curves, and the searches for lower electronic states (144 atoms): 145 s on one H100.", "HSE06 relaxation of the perfect supercell, and band edges in the primitive cell, in our DFT code (144 atoms): 15 s on one H200.", "HSE06 electron–phonon couplings with the band edges in our DFT code (144 atoms): 102 s on one H100.", "DD-r²SCAN in our DFT code: both charges' relaxations, the points of both curves, and the searches for lower electronic states (144 atoms): 176 s on one H100.", "DD-r²SCAN relaxation of the perfect supercell, and band edges in the primitive cell, in our DFT code (144 atoms): 14 s on one H200.", "HISS in our DFT code: both charges' relaxations, the points of both curves, and the searches for lower electronic states (144 atoms): 281 s on one H100.", "HISS relaxation of the perfect supercell, and band edges in the primitive cell, in our DFT code (144 atoms): 24 s on one H200.", "r²SCAN in our DFT code: both charges' relaxations, the points of both curves, and the searches for lower electronic states (144 atoms): 529 s on 32 vCPUs (AMD EPYC 9755).", "r²SCAN relaxation of the perfect supercell, and band edges in the primitive cell, in our DFT code (144 atoms): 10 s on 32 vCPUs (AMD EPYC)."]}